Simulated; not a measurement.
{"material": "amorphous Al₆₉Si₂₃Ca₈ oxide", "nominal_atomic_percent": {"Al": 26.8, "Ca": 3.11, "O": 61.17, "Si": 8.93}, "how_its_cells_were_made": "The learned potential PET-MAD-S 1.6 cooled 6 melts of about 100 atoms (starting temperature 3500 to 4000 K) at 77 to 89 K/ps, with its pressure corrected to DFT's, to 45% of their starting temperature, and then to 300 K in a few ps. VASP, in r²SCAN+rVV10 without spin, then relaxed each glass's atoms and volume at 0 K. Springs kept the hot anions from pairing. So fast a quench leaves more disorder than a real glass has, and the composition may really crystallise or unmix.", "cell": "Number 6 of 6. One cell's values scatter about the glass's.", "atoms_in_the_cell": {"Al": 26, "Ca": 3, "O": 60, "Si": 9}, "structure": {"method": "A learned potential's quench, last relaxed in r²SCAN+rVV10 by our DFT code.", "cubic_cell_side_angstrom": 10.347, "positions_angstrom": {"Al": [[3.35, 8.13, 4.84], [0.16, 1.66, 3.18], [3.63, 0.63, 4.58], [0.57, 2.65, 9.74], [6.91, 0.78, 10.0], [10.21, 7.11, 10.14], [3.33, 1.68, 1.91], [7.67, 6.68, 8.45], [2.68, 7.67, 1.16], [2.36, 5.43, 6.1], [7.6, 5.76, 1.1], [9.7, 4.94, 7.76], [1.75, 6.36, 3.39], [4.74, 4.4, 6.6], [2.42, 4.57, 0.92], [4.92, 7.29, 7.32], [1.93, 0.33, 9.56], [4.18, 9.94, 0.53], [1.53, 9.67, 2.48], [6.05, 1.43, 6.11], [6.83, 3.83, 8.97], [9.86, 4.52, 1.93], [6.18, 8.18, 0.73], [6.25, 0.91, 2.97], [9.68, 5.05, 4.84], [7.65, 3.06, 1.81]], "Ca": [[1.12, 2.4, 6.56], [0.45, 8.04, 6.88], [4.02, 2.64, 8.79]], "O": [[9.42, 2.7, 2.2], [3.07, 3.8, 6.64], [1.69, 7.02, 10.05], [0.27, 0.97, 0.02], [6.37, 6.73, 2.07], [4.63, 0.52, 2.23], [10.05, 3.46, 8.52], [1.06, 3.0, 4.05], [3.08, 3.44, 2.1], [0.56, 9.69, 8.53], [7.15, 6.96, 10.11], [9.58, 6.74, 8.46], [2.99, 4.76, 9.64], [6.65, 2.7, 3.36], [8.31, 4.01, 5.05], [7.16, 4.15, 0.35], [2.68, 4.96, 4.29], [9.78, 8.71, 0.3], [5.88, 3.22, 5.78], [1.84, 1.95, 8.71], [0.23, 5.4, 3.33], [1.91, 7.1, 5.12], [4.23, 6.05, 6.26], [9.17, 6.62, 5.55], [8.85, 9.13, 5.7], [4.08, 8.7, 6.44], [2.75, 0.56, 6.17], [9.02, 8.02, 3.35], [6.8, 7.61, 4.59], [2.67, 5.98, 1.85], [5.43, 0.58, 4.67], [2.31, 9.51, 0.78], [4.98, 0.84, 7.34], [1.85, 6.24, 7.64], [7.4, 9.16, 1.61], [10.04, 1.06, 4.86], [6.45, 2.15, 9.05], [0.83, 3.85, 0.73], [7.04, 1.44, 1.34], [8.34, 0.13, 9.27], [5.36, 4.39, 8.21], [1.78, 1.1, 2.52], [5.77, 9.77, 10.12], [4.39, 7.31, 3.75], [6.61, 7.48, 7.4], [7.86, 0.1, 3.68], [7.73, 1.15, 6.17], [2.79, 9.56, 3.95], [10.08, 10.2, 2.5], [4.38, 8.2, 1.03], [1.49, 7.91, 2.52], [3.43, 1.29, 0.2], [7.93, 4.94, 8.07], [8.12, 4.73, 2.49], [3.23, 9.83, 8.69], [3.6, 2.3, 4.11], [4.07, 7.07, 8.83], [0.39, 4.74, 6.24], [9.44, 5.9, 0.78], [5.94, 5.16, 4.17]], "Si": [[9.79, 10.03, 9.69], [3.75, 10.16, 7.22], [8.64, 0.34, 5.17], [2.73, 6.24, 8.98], [8.66, 9.39, 2.54], [2.56, 3.46, 3.73], [5.85, 6.69, 3.61], [6.82, 3.84, 4.52], [8.38, 7.8, 4.82]]}}, "density": {"method": "The volume that VASP's r²SCAN+rVV10 gave after the learned potential's quench.", "known_error": "It was 4% from the measured density (root mean square) in 45 oxide glasses and dense films.", "g_per_cm3": 3.05}, "thermal_conductivity": {"method": "Calculated by the harmonic theory of Allen and Feldman, in r²SCAN+rVV10 without spin, by our plane-wave PAW DFT code. That relaxed the cell's atoms again at its volume, to 0.003 eV/Å, and found its force constants by perturbation theory, at 500 eV and Γ. They were interpolated to 4×4×4 wavevectors, with the long-ranged forces of the Born charges. A mode's diffusivity sums its couplings to the others by the heat flux, and we gave that sum's delta function a Gaussian's standard deviation of 1.5 meV, which is four spacings of the lower half of the modes. The modes have Bose–Einstein statistics, and the structure is frozen at every temperature. Anharmonicity, the long free paths of sound waves, any electrons' heat and a film's interfaces are left out.", "known_error": "It usually reads low, and it failed its check on films. For about 55 bulk oxide glasses at room temperature, it gave a median 0.8 of the measured value, and 0.65 to 1.1 for eight in ten. About a quarter of those were measured as diffusivities, which we multiplied by our own heat capacities. For 19 oxide and nitride films the median was 0.8 too, but that range was 0.5 to 1.6, and it predicted the changes between one laboratory's films no better than assuming none. In–Zn and In–Ga–Zn oxides read 0.45 to 0.75, and no oxide of Hf or Zr could be checked. Other temperatures are nearly unchecked, and the cold values can be much lower still, as Si₃N₄'s was at 100 K.", "at_300_k_w_per_m_k": 1.23, "along_x_y_and_z_at_300_k_w_per_m_k": [1.17, 1.39, 1.13], "by_temperature_w_per_m_k": {"100 K": 0.486, "150 K": 0.757, "200 K": 0.964, "250 K": 1.12, "300 K": 1.23, "400 K": 1.38, "500 K": 1.47, "600 K": 1.52}}, "dielectric_response": {"method": "Perturbation theory in r²SCAN+rVV10 by our DFT code, on a shifted 2×2×2 mesh, with the ions' part from the harmonic modes at Γ. One soft mode can dominate that part in a cell.", "known_error": "These weren't themselves checked against measurements. In 356 oxide cells both constants were a median 2% above those of a method in VASP, whose static constant erred by about 25% against measured oxides. That one was 1.6 to 1.8 times too high for five of nine films with much La or Zr, and only 0.4 to 0.6 of the four highest measured constants, those of Nb₂O₅, SrTa₂O₆, LaLuO₃ and a bismuth borate.", "electronic_dielectric_constant": 2.74, "static_dielectric_constant": 7.98, "mean_born_charges_e": {"Al": 2.76, "Ca": 2.41, "O": -1.79, "Si": 3.17}}, "run_times": ["r²SCAN+rVV10 relaxation, perturbation theory with a field and Allen–Feldman sums in our DFT code (98 atoms): 342 s on 16 vCPUs (AMD EPYC)."]}